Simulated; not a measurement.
{"formula": "CsSi", "space_group": "I4_1/acd", "property": "orbital make-up of the electronic states", "method": {"name": "r²SCAN, with Löwdin's projections of the states", "program": "our DFT code", "known_error": "In our tests on 61 crystals, our DFT code and VASP agreed within 0.05 eV on a centre and 1 point on a share nine times in ten, but another choice of orbitals often changes a share by 10 to 60% of itself, and typically moves a centre by 0.1 eV, or by 0.3 for an early metal's d and 0.7 for a metal's p."}, "notes": ["Our DFT code projects the states on free atoms' orbitals, made orthogonal by Löwdin's method, and our own script averages over energy, so counts and shares are approximate.", "A shell's centre is the mean energy of the middle 80% of its filled states, over all its element's atoms, and its marks are the means around their 10% and 90% points. Its count includes its share of the bonds, so a formally empty shell has one too.", "Energies are from the valence-band top, and states are counted down to −17 eV. A shell may have gaps between its marks, so its centre is a mean and needn't be a level. Weight in a distant band can pull a mark far out, and the centre too.", "The shares of the highest filled and the lowest empty state are means over any states that are degenerate with them. Those within 0.3 eV can differ, since a flatter band nearby can outweigh that state.", "The empty d shell of Cs isn't projected on, so the other atoms' shares take in part of that weight.", "These states are calculated without spin–orbit coupling, which would split Cs 5p.", "The remaining notes are on the crystal's structure and ground state.", "A real form can lie above another if it is made at high pressure or temperature. DFT can also misrank two forms, as r²SCAN puts rutile above anatase, and hcp Co above bcc.", "The gap in r²SCAN is typically 20 to 30% too narrow, by our tests."], "caution": "Some of these results are doubtful; see the notes after them.", "values": {"filled_shells": {"Cs 5p": {"electrons_per_atom": 5.9, "centre_eV": -9.69, "lower_mark_eV": -10.3, "upper_mark_eV": -9.2}, "Si 3p": {"electrons_per_atom": 3.1, "centre_eV": -1.51, "lower_mark_eV": -6.9, "upper_mark_eV": -0.2}}, "shares_within_0.3_eV_of_the_valence_band_top_percent": {"Si 3p": 91, "the rest": 9}, "shares_within_0.3_eV_of_the_conduction_band_bottom_percent": {"Si 3p": 26, "the rest": 74}, "shares_of_the_highest_filled_state_percent": {"Si 3p": 94, "the rest": 6}, "shares_of_the_lowest_empty_state_percent": {"Si 3p": 30, "the rest": 70}}, "structure": {"origin_choice": 2, "cell": {"a": 11.415, "c": 18.572}, "sites": [["Cs", "16e", 0.141, 0, 0.25], ["Cs", "16f", 0.1203, 0.3703, 0.125], ["Si", "32g", 0.0564, 0.1601, 0.4207]], "relaxed_in": "r²SCAN", "starting_structure": "a calculated one from the Materials Project"}, "ground_state": {"method": "r²SCAN", "program": "our DFT code", "energy_above_hull_meV_per_atom": 13, "magnetic_order": "none"}, "notes_on_the_results": {"notes": ["The highest energy at which Cs 5p holds most of the states is −9.06 eV, and the next band begins 3.65 eV above that.", "The rest of the states lies in shells that aren't named, such as most elements' outer s, or in no orbital, as between the atoms. At the conduction-band bottom it is so large that the named shells are a poor description. Most metals' empty p shells aren't projected on, so their neighbours' counts and shares take in part of that weight.", "The remaining notes are on the crystal's structure and ground state.", "The crystal lies 13 meV per atom above another structure of this formula, a measured one (COD 8102923) in space group P-43n."]}, "run_times": {"this_property": ["Our DFT code, r²SCAN single point with density of states (32 atoms, 3×3×3 k-mesh, 6×6×6 k-mesh for the density of states): 62 s on 16 vCPUs (AMD EPYC)."]}}